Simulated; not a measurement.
{"formula": "Fe2Pd6Zn", "space_group": "Fmmm", "property": "orbital make-up of the electronic states", "method": {"name": "r²SCAN, with Löwdin's projections of the states", "program": "our DFT code", "known_error": "In our tests on 61 crystals, our DFT code and VASP agreed within 0.05 eV on a centre and 1 point on a share nine times in ten, but another choice of orbitals often changes a share by 10 to 60% of itself, and typically moves a centre by 0.1 eV, or by 0.3 for an early metal's d and 0.7 for a metal's p."}, "notes": ["Our DFT code projects the states on free atoms' orbitals, made orthogonal by Löwdin's method, and our own script averages over energy, so counts and shares are approximate.", "A shell's centre is the mean energy of the middle 80% of its filled states, over all its element's atoms, and its marks are the means around their 10% and 90% points. Its count includes its share of the bonds, so a formally empty shell has one too.", "In our tests against measurement (in arXiv:1505.05245 and arXiv:2007.11150), r²SCAN put the d states of Zn and Cd 1.6 to 3.2 eV too high.", "Energies are from the Fermi level, and states are counted down to −12 eV, or −17 for Zn 3d. A shell may have gaps between its marks, so its centre is a mean and needn't be a level. Weight in a distant band can pull a mark far out, and the centre too.", "Densities of states are of both spins, and are converged to about 5%, except beside narrow peaks and in dips. Those at the Fermi level are averaged over about 0.1 eV, so beside a steep edge they take in its tail.", "The rest of the states lies in shells that aren't named, such as most elements' outer s, or in no orbital, as between the atoms. Most metals' empty p shells aren't projected on, so their neighbours' counts and shares take in part of that weight.", "The remaining notes are on the crystal's structure and ground state.", "r²SCAN puts the magnetic metals Cr, Fe and Co too low in energy beside many of their compounds, so one that has been made can seem unstable, most of all where that element is among its competing phases.", "r²SCAN can give a metal moments that are too large, or that the real one lacks, and can choose the wrong order."], "structure": {"cell": {"a": 4.086, "b": 10.292, "c": 12.25}, "sites": [["Fe", "8i", 0, 0, 0.3356], ["Pd", "8h", 0, 0.3438, 0], ["Pd", "16m", 0, 0.1534, 0.168], ["Zn", "4a", 0, 0, 0]], "relaxed_in": "r²SCAN", "starting_structure": "a calculated one from the Alexandria database"}, "values": {"filled_shells": {"Fe 3d": {"electrons_per_atom": 6.4, "centre_eV": -4.05, "lower_mark_eV": -5.6, "upper_mark_eV": -1.3}, "Pd 4d": {"electrons_per_atom": 9.4, "centre_eV": -2.98, "lower_mark_eV": -5.0, "upper_mark_eV": -1.2}, "Zn 3d": {"electrons_per_atom": 10.0, "centre_eV": -7.32, "lower_mark_eV": -7.4, "upper_mark_eV": -6.4}}, "states_at_the_fermi_level_per_eV_per_atom": 0.35, "mean_states_per_eV_per_atom_in_ranges_from_the_fermi_level": {"−1.5 to 0 eV": 0.91, "−0.3 to 0 eV": 0.44, "0 to 0.3 eV": 0.57, "0 to 1.5 eV": 0.74}, "shares_at_the_fermi_level_percent": {"Pd 4d": 37, "Fe 3d": 34, "the rest": 28}, "states_at_the_fermi_level_per_eV_per_atom_of_its_element": {"Fe 3d": 0.54, "Pd 4d": 0.2, "Zn 3d": 0.006}}, "ground_state": {"method": "r²SCAN", "program": "our DFT code", "energy_above_hull_meV_per_atom": 16, "magnetic_order": "antiferromagnetic"}, "notes_on_the_results": {"notes": ["Within 1.5 eV of the Fermi level the density of states, per eV and atom and averaged over about 0.1 eV, is highest (1.92) at −1.30 eV. Within 1.5 eV of the Fermi level it is lowest (0.35) at the Fermi level."]}, "run_times": {"this_property": ["Our DFT code, r²SCAN single point with density of states (18 atoms, 243 k-points, 1,734-point k-mesh for the density of states, spin-polarised): 1.9 min on 16 vCPUs (AMD EPYC)."]}}